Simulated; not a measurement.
{"formula": "Ag3IrF7", "space_group": "Cm", "property": "spontaneous polarisation and its reversal", "method": {"name": "r²SCAN, with a search for a non-polar structure from which the Berry phase could be followed, at 0 K", "program": "The DFT code, with our own scripts for that search", "known_error": "The error of these figures isn't known, since our tests against measurement counted no such run."}, "notes": ["The search went on to far references, which take a large shear, or a shift of over 1.2 Å for some atom or 0.56 Å as a root mean square.", "References were sought only in the crystal's primitive cell. An antipolar order that needs a larger cell wasn't tried, and could lie far lower, even below the crystal.", "The values leave out spin–orbit coupling.", "The remaining notes are on the crystal's structure and ground state.", "The ground state's two gaps alone don't show whether spin–orbit coupling has inverted the bands.", "The magnetic orders were compared without spin–orbit coupling, which is strong on Ir, and can change which is lowest.", "r²SCAN can choose the wrong magnetic order, or give one to a crystal that really has none."], "caution": "The crystal's structure or ground state is in some doubt; see the notes after the results.", "values": {"spontaneous_polarisation_μC_per_cm2": null, "switching_barrier_upper_bound_meV_per_atom": null, "polar_well_depth_upper_bound_meV_per_atom": null, "ideal_switching_field_upper_bound_MV_per_cm": null}, "structure": {"cell": {"a": 8.263, "b": 7.497, "c": 5.935, "beta": 119.94}, "sites": [["Ag", "2a", 0, 0, 0], ["Ag", "4b", 0.0219, 0.2313, 0.4138], ["Ir", "2a", 0.5185, 0, 0.9295], ["F", "2a", 0.0332, 0, 0.6497], ["F", "2a", 0.3961, 0, 0.1457], ["F", "2a", 0.6548, 0, 0.7325], ["F", "4b", 0.1757, 0.3124, 0.1609], ["F", "4b", 0.3649, 0.1863, 0.7011]], "relaxed_in": "r²SCAN", "starting_structure": "a calculated one from the Alexandria database"}, "ground_state": {"method": "r²SCAN", "program": "dft", "energy_above_hull_meV_per_atom": 17, "magnetic_order": "ferromagnetic", "kind_of_order_is_decided_in_this_method": false}, "notes_on_the_results": {"notes": ["No polarisation or barrier is given. The reference is a non-polar structure halfway to the reversed crystal, but it came out with no gap, or one under 0.15 eV, which in a magnet may be a failing of the calculation. Each atom is taken straight to a nearby place of its kind in the reversed copy, so routes on which a group turns far, and most on which layers slide, aren't tried.", "Relaxed with its symmetry held, the reference has space group C2/m, and came out 28.6 meV per atom above the crystal.", "With its own axes and origin, it has a = 8.356 Å, b = 7.214 Å, c = 6.436 Å and beta = 122.86°, with Ag at 2a (0, 0, 0), Ag at 4h (0, 0.2982, 0.5), Ir at 2b (0, 0.5, 0), F at 2c (0, 0, 0.5), F at 4i (0.327, 0, 0.1151) and F at 8j (0.1277, 0.2962, 0.2373).", "This reference did relax, but we give no depth for the polar well where a calculation on its route failed or is in doubt.", "A far one, in space group C2/m, lies 239 meV per atom above the crystal. It gives no polarisation, since it came out with no gap, or one under 0.15 eV, which in a magnet may be a failing of the calculation.", "The remaining notes are on the crystal's structure and ground state.", "The magnetic order is undecided, since the lowest states are too close to rank with confidence.", "The gap depends on the order: in r²SCAN and on the same k-points, another state, with opposed spins and no net moment, has a gap that is 0.10 eV wider.", "Without a U, the gap in r²SCAN of a compound with moments on an open d shell can be several times too narrow.", "Spin–orbit coupling takes the ground state's largest spin moment from 0.47 to 0.31 μB."]}, "run_times": {"this_property": ["r²SCAN relaxation, 5 runs (11 atoms, spin-polarised): from 16 s (245 k-points, 2 steps) to 52 s (120 k-points, 17 steps) on 16 vCPUs (AMD EPYC), summing to 2.9 min.", "r²SCAN single point (11 atoms, 567 k-points, spin-polarised): 28 s on 16 vCPUs (AMD EPYC).", "Together these used 54 vCPU-minutes."]}}